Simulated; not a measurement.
{"formula": "Mg5ZnSn", "space_group": "P4/mmm", "property": "Bader charges", "method": {"name": "r²SCAN, with Bader's analysis of the density", "program": "our DFT code", "known_error": "In our tests on over 100 crystals, our DFT code's and VASP's mean charges of an element differed by 0.01 e in the median, and by about 0.3 e at most, in perchlorates, where our DFT code's match a calculation with all the electrons."}, "notes": ["Sites are numbered by element in the order of the structure's list, and are given only where an element's atoms differ by 0.05 e or more.", "A Bader charge is not an oxidation state: in a salt it's usually smaller, and in an alloy it also counts how the atoms share the space.", "Our own script averages the atoms' charges, and gives any maximum of the density on a bond between two like atoms of a non-metal or metalloid to those atoms.", "Electrons between the atoms, as in an electride, count as an atom's unless the density has a maximum there.", "The values leave out spin–orbit coupling."], "values": {"mean_charges_e": {"Mg": 1.39, "Zn": -3.76, "Sn": -3.17}, "charges_of_unlike_sites_e": {"Mg1": 1.23, "Mg2": 1.42}, "mean_basin_volumes_Å3": {"Mg": 8.7, "Zn": 52.9, "Sn": 55.8}}, "structure": {"cell": {"a": 4.619, "c": 7.133}, "sites": [["Mg", "1a", 0, 0, 0], ["Mg", "4i", 0, 0.5, 0.2921], ["Zn", "1b", 0, 0, 0.5], ["Sn", "1c", 0.5, 0.5, 0]], "relaxed_in": "r²SCAN", "starting_structure": "a calculated one from the Alexandria database"}, "ground_state": {"method": "r²SCAN", "program": "our DFT code", "energy_above_hull_meV_per_atom": 56, "magnetic_order": "none"}, "run_times": {"this_property": ["Our DFT code, r²SCAN single point with Bader charges (7 atoms, 576 k-points): 16 s on 4 vCPUs (AMD EPYC)."]}}